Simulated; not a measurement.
{"formula": "LaYb3S6", "space_group": "P2_1/m", "property": "Bader charges", "method": {"name": "r²SCAN+rVV10, with Bader's analysis of the density", "program": "our DFT code", "known_error": "In our tests on over 100 crystals, our DFT code's and VASP's mean charges of an element differed by 0.01 e in the median, and by about 0.3 e at most, in perchlorates, where our DFT code's match a calculation with all the electrons."}, "notes": ["Sites are numbered by element in the order of the structure's list, and are given only where an element's atoms differ by 0.05 e or more.", "A Bader charge is not an oxidation state: in a salt it's usually smaller, and in an alloy it also counts how the atoms share the space.", "Our own script averages the atoms' charges, and gives any maximum of the density on a bond between two like atoms of a non-metal or metalloid to those atoms.", "Electrons between the atoms, as in an electride, count as an atom's unless the density has a maximum there.", "The values leave out spin–orbit coupling.", "The remaining notes are on the crystal's structure and ground state.", "r²SCAN binds trivalent Yb too weakly, by about 0.6 eV for each Yb atom beyond its usual error, and divalent YbCl₂ by 0.4, in our tests against measurement. It also puts Yb's filled 4f levels too high, which narrows the gap of a compound of divalent Yb or closes it.", "r²SCAN+rVV10 can give a metal moments that are too large, or that the real one lacks, and can choose the wrong order."], "caution": "The crystal's structure or ground state is in some doubt; see the notes after the results.", "values": {"mean_charges_e": {"La": 1.91, "Yb": 1.86, "S": -1.25}, "charges_of_unlike_sites_e": {"S1": -1.19, "S2": -1.23, "S3": -1.29, "S4": -1.27, "S5": -1.27, "S6": -1.24}, "mean_basin_volumes_Å3": {"La": 20.2, "Yb": 14.4, "S": 27.8}}, "structure": {"cell": {"a": 11.234, "b": 3.984, "c": 10.858, "beta": 108.52}, "sites": [["La", "2e", 0.1991, 0.25, 0.0549], ["Yb", "2e", 0.0005, 0.25, 0.6836], ["Yb", "2e", 0.3345, 0.25, 0.4503], ["Yb", "2e", 0.5866, 0.25, 0.1615], ["S", "2e", 0.1075, 0.25, 0.4759], ["S", "2e", 0.2531, 0.25, 0.8009], ["S", "2e", 0.5515, 0.25, 0.3909], ["S", "2e", 0.5928, 0.25, 0.9173], ["S", "2e", 0.768, 0.25, 0.7266], ["S", "2e", 0.9609, 0.25, 0.1194]], "relaxed_in": "r²SCAN+rVV10", "starting_structure": "a calculated one from the Materials Project"}, "ground_state": {"method": "r²SCAN+rVV10", "program": "our DFT code", "energy_above_hull_meV_per_atom": 56, "magnetic_order": "antiferromagnetic"}, "notes_on_the_results": {"notes": ["The remaining notes are on the crystal's structure and ground state.", "The crystal's relaxation moved far from the starting structure.", "With an open 4f shell on Yb, the crystal may really have a gap: in our tests r²SCAN left none in NaYbS₂, to which HSE06 gave 2.2 eV."]}, "run_times": {"this_property": ["Our DFT code, r²SCAN+rVV10 single point with Bader charges, with its SCF unconverged (40 atoms, 120 k-points, spin-polarised): 27 min on 16 vCPUs (AMD EPYC).", "Our DFT code, r²SCAN+rVV10 single point with Bader charges (40 atoms, 120 k-points, spin-polarised): 4.1 h on 32 vCPUs (Intel Xeon).", "Together these used 138 vCPU-hours."]}}